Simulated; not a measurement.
{"formula": "In2O3", "space_group": "Ia-3", "property": "a dopant's or impurity's charge states, levels and formation energy", "of": {"defect": "interstitial Ru"}, "series": ["Guests between the atoms in In2O3 (Ia-3)", "Ru between the atoms in different crystals"], "results": {"r²SCAN": {"method": {"name": "r²SCAN supercell at one k-point, searched from several starting structures in PBEsol, corrected for its size, and set against HSE06's band edges, with the energies of the states that are stable or nearly so from a larger supercell of 160 atoms", "program": "VASP 6.6.1 for the supercells and the alignment of the band edges, and our DFT code for the host's permittivities, gap in HSE06 and competing phases, with our own scripts for the search, the relaxations and the size correction", "known_error": "As it's run here, against 10 measured levels of interstitials (all in Si or Ge), this method was 0.08 eV off on average, or 7% of the gap (18% at worst), where guessing mid-gap is 27% off. Any that it didn't find in the gap (2) count as at its edge. That passed our mark. As it's run here, against 33 measured levels of 4d and 5d metals on a site (21 in Si or Ge), this method was 0.18 eV off on average, or 14% of the gap (35% at worst), and mostly too high, where guessing mid-gap is 26% off. Any that it didn't find in the gap (5) count as at its edge. That passed our mark. The tests of the method as it's run here weren't blind: the calculation, and our rules for which values count, were refined after results on those cases had been seen, though nothing was fitted to them. Formation energies were checked only for 8 interstitial 3d metals in Si, and were 0.43 eV (16%) from measured ones on average, and mostly too low.", "formation_energies": "They are VASP's, all lowered by 0.20 eV, which is our DFT code's difference from it on single points at a charge of +3, each with its own elements. That is because VASP's PAW files here are lighter. At a charge of +5 the shifted energy still lies about 0.15 eV above our DFT code's."}, "values": {"host_band_gap_in_HSE06_eV": 2.6, "stable_charges": [5, 4, 3, 2, 1, 0], "further_charges_may_be_stable": true, "transition_levels": [{"charges": "+5/+4", "above_valence_band_eV": 0.31, "below_conduction_band_eV": 2.29}, {"charges": "+4/+3", "above_valence_band_eV": 0.94, "below_conduction_band_eV": 1.67}, {"charges": "+3/+2", "above_valence_band_eV": 1.52, "below_conduction_band_eV": 1.08}, {"charges": "+2/+1", "rests_on": "a hydrogen-like model with r²SCAN's band mass", "above_valence_band_eV": 2.5, "below_conduction_band_eV": 0.1, "kind": "shallow donor"}, {"charges": "+1/0", "rests_on": "a hydrogen-like model with r²SCAN's band mass", "above_valence_band_eV": 2.58, "below_conduction_band_eV": 0.03, "kind": "shallow donor"}], "formation_energy_with_fermi_level_at_valence_band_top_eV": {"+5": -3.97, "+4": -3.66, "+3": -2.73, "+2": -1.21, "+1": 1.3, "0": 3.88}, "formation_energy_with_fermi_level_in_mid_gap_eV": 1.18, "growth_for_these_energies": {"favours_the_defect": "most", "chemical_potentials_from_elements_at_0_K_eV": {"Ru": 0.0}, "in_equilibrium_with": ["elemental Ru"]}, "unpaired_electrons": {"+5": 3, "+4": 2, "+3": 1, "+2": 0}}, "bader_charges": {"method": "Bader's partition of r²SCAN's density in our DFT code, on VASP's structures and spins, in units of e. They are usually much smaller than formal charges.", "by_the_cell's_charge": {"+5": {"guest": 1.94, "nearest_neighbours": [{"element": "O", "count": 6, "mean_charge": -1.14, "in_the_perfect_crystal": -1.3}]}, "+4": {"guest": 1.67, "nearest_neighbours": [{"element": "O", "count": 6, "mean_charge": -1.18, "in_the_perfect_crystal": -1.3}]}, "+3": {"guest": 1.33, "nearest_neighbours": [{"element": "O", "count": 6, "mean_charge": -1.22, "in_the_perfect_crystal": -1.3}]}, "+2": {"guest": 0.96, "nearest_neighbours": [{"element": "In", "count": 1, "mean_charge": 1.89, "in_the_perfect_crystal": 1.96}, {"element": "O", "count": 6, "mean_charge": -1.24, "in_the_perfect_crystal": -1.3}]}}}, "second_code": {"method": "Our DFT code repeated the stable states in r²SCAN as single points on VASP's structures and spins, with its own PAW files and its own energies of the elements. It then searched each for a lower electronic state, with the spin free and the atoms held. The structures, the band edges, any change in a larger supercell and any hydrogen-like estimate are taken from the first calculation, so those aren't checked.", "levels_above_valence_band": {"(+5/+4)": {"VASP_eV": 0.31, "dft_eV": 0.4, "difference_as_percent_of_the_gap": 3.3}, "(+4/+3)": {"VASP_eV": 0.94, "dft_eV": 1.0, "difference_as_percent_of_the_gap": 2.6}, "(+3/+2)": {"VASP_eV": 1.52, "dft_eV": 1.59, "difference_as_percent_of_the_gap": 2.9}}, "formation_energy_from_the_elements_in_mid_gap": {"dft_eV": 1.18, "difference_as_percent": -14.5}, "search_by_charge": {"+5": "It found no state more than 0.05 eV lower.", "+4": "It found no state more than 0.05 eV lower.", "+3": "It found no state more than 0.05 eV lower.", "+2": "It found no state more than 0.05 eV lower."}}, "g0w0": {"method": "Our DFT code ran G₀W₀ from r²SCAN, without spin–orbit coupling, on the host's own cell, with a k-mesh of 2×2×2, and on the defect's closed shells, with the supercell's 80 sites and one k-point. A closed shell's quasiparticle gives the level with the atoms held, and our own code corrects that for the cell's size, taking its charge as a point. VASP's energy of the relaxation that follows is added where an electron leaves, and subtracted where one arrives. A level that takes several electrons at once is the mean of its steps. These levels weren't converged in the cell's size or checked against measurements, and a d or f level can depend strongly on the functional from which G₀W₀ starts.", "host's_gap_eV": 2.88, "levels": {"(+3/+2)": {"r²SCAN's_level_as_percent_of_HSE06's_gap": 58, "doubt": "Our DFT code warned of this quasiparticle, or it mixes several of r²SCAN's orbitals.", "G₀W₀'s_level_above_its_valence_band_eV": 1.64, "as_percent_of_its_gap": 57, "steps": [{"from_charge": 2, "to_charge": 3, "change_in_a_larger_supercell_eV": 0.19}]}}}}, "HSE06": {"method": {"name": "HSE06 supercell at one k-point, with the atoms relaxed from where r²SCAN left them after a search in PBEsol, and corrected for its size, with r²SCAN's changes of energy in a larger supercell of 160 atoms", "program": "Our DFT code, after the semilocal runs in VASP 6.6.1, with our own scripts for the search, the relaxations and the size correction", "known_error": "As it's run here, against 9 measured levels of interstitials (all in Si or Ge), this method was 0.13 eV off on average, or 12% of the gap (28% at worst), where guessing mid-gap is 26% off. Any that it didn't find in the gap (2) count as at its edge. That missed our pass mark, since it lacked over a fifth of the levels. It gave no value for 1 more. As it's run here, against 33 measured levels of 4d and 5d metals on a site (21 in Si or Ge), this method was 0.12 eV off on average, or 10% of the gap (32% at worst), and mostly too high, where guessing mid-gap is 26% off. Any that it didn't find in the gap (6) count as at its edge. That passed our mark. The tests of the method as it's run here weren't blind: the calculation, and our rules for which values count, were refined after results on those cases had been seen, though nothing was fitted to them."}, "values": {"host_band_gap_eV": 2.61, "stable_charges": [5, 4, 3, 2, 1, 0], "further_charges_may_be_stable": true, "transition_levels": [{"charges": "+5/+4", "above_valence_band_eV": 0.14, "below_conduction_band_eV": 2.47}, {"charges": "+4/+3", "above_valence_band_eV": 0.8, "below_conduction_band_eV": 1.8}, {"charges": "+3/+2", "above_valence_band_eV": 1.55, "below_conduction_band_eV": 1.05}, {"charges": "+2/+1", "rests_on": "a hydrogen-like model with r²SCAN's band mass", "above_valence_band_eV": 2.51, "below_conduction_band_eV": 0.1, "kind": "shallow donor"}, {"charges": "+1/0", "rests_on": "a hydrogen-like model with r²SCAN's band mass", "above_valence_band_eV": 2.58, "below_conduction_band_eV": 0.03, "kind": "shallow donor"}], "capture_of_a_carrier": {"charge_before": 2, "captures": "hole", "zero_phonon_line_eV": 1.55, "mean_phonon_energy_meV": 55, "huang_rhys_factor": 18.2, "classical_barrier_to_nonradiative_capture_eV": 0.07, "emission_peak_if_radiative_eV": null, "emission_width_at_300_K_eV": null}}}, "DD-RSH-CAM": {"method": {"name": "DD-RSH-CAM supercell at one k-point, with the atoms relaxed from where r²SCAN left them after a search in PBEsol, and corrected for its size, with r²SCAN's changes of energy in a larger supercell of 160 atoms", "program": "Our DFT code, after the semilocal runs in VASP 6.6.1, with our own scripts for the search, the relaxations and the size correction", "known_error": "As it's run here, against 9 measured levels of interstitials (all in Si or Ge), this method was 0.23 eV off on average, or 20% of the gap (54% at worst), and mostly too high, where guessing mid-gap is 26% off. Any that it didn't find in the gap (2) count as at its edge. That missed our pass mark, since it lacked over a fifth of the levels. It gave no value for 1 more. As it's run here, against 31 measured levels of 4d and 5d metals on a site (21 in Si or Ge), this method was 0.17 eV off on average, or 13% of the gap (32% at worst), and mostly too high, where guessing mid-gap is 25% off. Any that it didn't find in the gap (6) count as at its edge. That passed our mark. It gave no value for 2 more. The tests of the method as it's run here weren't blind: the calculation, and our rules for which values count, were refined after results on those cases had been seen, though nothing was fitted to them."}, "values": {"host_band_gap_eV": 3.68, "stable_charges": [5, 4, 3, 2, 1, 0], "further_charges_may_be_stable": true, "transition_levels": [{"charges": "+5/+4", "above_valence_band_eV": 0.88, "below_conduction_band_eV": 2.8}, {"charges": "+4/+3", "above_valence_band_eV": 1.58, "below_conduction_band_eV": 2.09}, {"charges": "+3/+2", "above_valence_band_eV": 2.31, "below_conduction_band_eV": 1.37}, {"charges": "+2/+1", "rests_on": "a hydrogen-like model with r²SCAN's band mass", "above_valence_band_eV": 3.58, "below_conduction_band_eV": 0.1, "kind": "shallow donor"}, {"charges": "+1/0", "rests_on": "a hydrogen-like model with r²SCAN's band mass", "above_valence_band_eV": 3.65, "below_conduction_band_eV": 0.03, "kind": "shallow donor"}], "capture_of_a_carrier": {"charge_before": 4, "captures": "electron", "zero_phonon_line_eV": 2.09, "mean_phonon_energy_meV": 64, "huang_rhys_factor": 14.4, "classical_barrier_to_nonradiative_capture_eV": 0.37, "emission_peak_if_radiative_eV": 1.17, "emission_width_at_300_K_eV": 0.62}}}}, "formation_energy_from_the_elements_in_mid_gap": {"about": "The guest comes from its element at 0 K, and any atom that it replaces returns to its own, so no compound limits their chemical potentials. The Fermi level is in the middle of HSE06's gap, and each method has its own lowest charge there. The elements have r²SCAN's structures and magnetic orders in each method, but for weak moments and moves worth under 0.05 eV, and any change that r²SCAN found in a larger supercell is added in each. Unless it's noted otherwise, the r²SCAN and rev-vdW-DF2 values are VASP's, shifted by our DFT code's difference from it on single points in r²SCAN. The HSE06 value comes from the same code and supercells as its levels, with no dispersion forces. The rev-vdW-DF2 value comes from single points in VASP on r²SCAN's structures and spins, at each charge within 0.5 eV of the lowest in r²SCAN. HSE06's and rev-vdW-DF2's formation energies haven't been checked against measurements. HSE06's value rests on elemental Ru, and a hybrid is poorly suited to a metal with partly filled d bands. The shift of VASP's values is 0.20 eV downwards.", "r²SCAN": {"program": "VASP, shifted towards our DFT code", "charge": 3, "energy_eV": 1.18}, "HSE06": {"program": "our DFT code", "charge": 3, "energy_eV": 0.9, "by_charge_with_fermi_level_at_valence_band_top_eV": {"+5": -3.94, "+4": -3.81, "+3": -3.01, "+2": -1.46}}, "rev-vdW-DF2": {"program": "VASP, shifted towards our DFT code", "charge": 3, "energy_eV": 1.43}, "agreement": {"on_the_sign": "they agree", "spread_eV": 0.53, "spread_as_percent_of_the_mean_size": 45}}, "explaining_quantities": {"about": "These are for the first supercell, and the charges that came out stable, except those whose energy is only an estimate. Each functional relaxes from the last one's structure, and stops once it's predicted to gain under 8 meV more (16 in r²SCAN, after its first step), so distances may be a few hundredths of an Å off its own minimum, or still the last one's. One k-point can split bonds that should be equal, by as much as 6% for a soft centre in a narrow gap, and so a splitting of that size doesn't show a real distortion. A guest's move off its site may be false too. Orbitals are Kohn–Sham ones at the supercell's one k-point, which misses the band edges, and count from that functional's own valence-band top with no correction for the cell's charge, so they aren't transition levels. The nearest atoms needn't all be bonded.", "host_band_edges_on_r²SCAN's_structure_with_the_mean_potentials_aligned": {"r²SCAN": {"valence_band_top_eV": 0.0, "conduction_band_bottom_eV": 1.66}, "HSE06": {"valence_band_top_eV": -0.75, "conduction_band_bottom_eV": 1.85}}, "host_static_permittivity_in_r²SCAN_principal_values": [10.5, 10.5, 10.5], "r²SCAN": {"moments_and_shares": "within VASP's atomic spheres", "by_charge": {"+5": {"nearest_atoms_Å": {"O": [1.96, 1.96, 1.96, 2.05, 2.05, 2.05]}, "largest_move_of_a_host_atom_Å": 0.73, "the_cell's_moment_μB": 3, "moment_on_the_guest_μB": 1.94, "highest_filled_orbital": {"eV": -0.21, "percent_on_the_guest": 0}, "lowest_empty_orbital": {"eV": 0.88, "percent_on_the_guest": 64}}, "+4": {"nearest_atoms_Å": {"O": [2.01, 2.02, 2.02, 2.12, 2.12, 2.13]}, "largest_move_of_a_host_atom_Å": 0.61, "the_cell's_moment_μB": 2, "moment_on_the_guest_μB": 1.48, "highest_filled_orbital": {"eV": 0.67, "percent_on_the_guest": 62}, "lowest_empty_orbital": {"eV": 1.29, "percent_on_the_guest": 72}}, "+3": {"nearest_atoms_Å": {"O": [2.07, 2.08, 2.1, 2.18, 2.2, 2.21]}, "the_cell's_moment_μB": 1, "moment_on_the_guest_μB": 0.81, "highest_filled_orbital": {"eV": 0.93, "percent_on_the_guest": 71}, "lowest_empty_orbital": {"eV": 1.5, "percent_on_the_guest": 77}}, "+2": {"nearest_atoms_Å": {"O": [2.15, 2.15, 2.15, 2.28, 2.28, 2.28], "In": [2.6, 2.67, 2.67, 2.67]}, "largest_move_of_a_host_atom_Å": 0.45, "the_cell's_moment_μB": 0, "highest_filled_orbital": {"eV": 1.31, "percent_on_the_guest": 76}, "lowest_empty_orbital": {"eV": 2.45, "percent_on_the_guest": 3}}}}, "HSE06": {"moments_and_shares": "Hirshfeld's and Voronoi's, in our DFT code", "by_charge": {"+5": {"nearest_atoms_Å": {"O": [1.92, 1.92, 1.92, 2.02, 2.02, 2.03]}, "largest_move_of_a_host_atom_Å": 0.73, "the_cell's_moment_μB": 3, "moment_on_the_guest_μB": 1.96, "highest_filled_orbital": {"eV": -0.21, "percent_on_the_guest": 0}, "lowest_empty_orbital": {"eV": 2.15, "percent_on_the_guest": 56}}, "+4": {"nearest_atoms_Å": {"O": [1.91, 2.01, 2.02, 2.05, 2.11, 2.16]}, "largest_move_of_a_host_atom_Å": 0.62, "the_cell's_moment_μB": 2, "moment_on_the_guest_μB": 1.44, "highest_filled_orbital": {"eV": 0.4, "percent_on_the_guest": 48}, "lowest_empty_orbital": {"eV": 2.69, "percent_on_the_guest": 60}}, "+3": {"nearest_atoms_Å": {"O": [2.02, 2.05, 2.11, 2.13, 2.18, 2.22]}, "largest_move_of_a_host_atom_Å": 0.53, "the_cell's_moment_μB": 1, "moment_on_the_guest_μB": 0.79, "highest_filled_orbital": {"eV": 0.83, "percent_on_the_guest": 58}, "lowest_empty_orbital": {"eV": 3.07, "percent_on_the_guest": 64}}, "+2": {"nearest_atoms_Å": {"O": [2.15, 2.15, 2.15, 2.27, 2.27, 2.28], "In": [2.58, 2.66, 2.66, 2.66]}, "largest_move_of_a_host_atom_Å": 0.44, "the_cell's_moment_μB": 0, "highest_filled_orbital": {"eV": 1.07, "percent_on_the_guest": 64}, "lowest_empty_orbital": {"eV": 3.38, "percent_on_the_guest": 1}}}}, "DD-RSH-CAM": {"moments_and_shares": "Hirshfeld's and Voronoi's, in our DFT code", "by_charge": {"+5": {"nearest_atoms_Å": {"O": [1.9, 1.9, 1.9, 2.01, 2.01, 2.01]}, "largest_move_of_a_host_atom_Å": 0.71, "the_cell's_moment_μB": 3, "moment_on_the_guest_μB": 2.13, "highest_filled_orbital": {"eV": -0.21, "percent_on_the_guest": 0}, "lowest_empty_orbital": {"eV": 3.72, "percent_on_the_guest": 56}}, "+4": {"nearest_atoms_Å": {"O": [1.91, 2.0, 2.01, 2.02, 2.09, 2.12]}, "largest_move_of_a_host_atom_Å": 0.59, "the_cell's_moment_μB": 2, "moment_on_the_guest_μB": 1.55, "highest_filled_orbital": {"eV": 0.37, "percent_on_the_guest": 45}, "lowest_empty_orbital": {"eV": 4.26, "percent_on_the_guest": 38}}, "+3": {"nearest_atoms_Å": {"O": [2.02, 2.05, 2.1, 2.11, 2.16, 2.2]}, "largest_move_of_a_host_atom_Å": 0.5, "the_cell's_moment_μB": 1, "moment_on_the_guest_μB": 0.83, "highest_filled_orbital": {"eV": 0.74, "percent_on_the_guest": 55}, "lowest_empty_orbital": {"eV": 4.42, "percent_on_the_guest": 1}}, "+2": {"nearest_atoms_Å": {"O": [2.14, 2.14, 2.14, 2.27, 2.27, 2.27], "In": [2.6, 2.66, 2.66, 2.66]}, "largest_move_of_a_host_atom_Å": 0.44, "the_cell's_moment_μB": 0, "highest_filled_orbital": {"eV": 1.03, "percent_on_the_guest": 63}, "lowest_empty_orbital": {"eV": 4.5, "percent_on_the_guest": 1}}}}}, "structure": {"host": {"relaxed_in": "r²SCAN", "relaxed_by": "our DFT code", "cell": {"a": 10.157}, "sites": [["In", "8a", 0, 0, 0], ["In", "24d", 0.2839, 0, 0.25], ["O", "48e", 0.0954, 0.1401, 0.6322]], "starting_structure": "a measured one from the Crystallography Open Database"}, "defect_in_r²SCAN": {"supercell_vectors_Å": [[0.0, 0.0, -10.157], [0.0, 10.157, 0.0], [10.157, 0.0, 0.0]], "the_16_nearest_atoms_from_the_guest_by_charge_Å": {"+5": [["O", -1.95, 0.06, 0.1], ["O", 0.1, -1.95, 0.06], ["O", 0.06, 0.1, -1.95], ["O", 0.11, -0.19, 2.04], ["O", -0.19, 2.04, 0.11], ["O", 2.04, 0.11, -0.19], ["In", 1.86, -1.37, 1.53], ["In", 1.53, 1.86, -1.37], ["In", -1.37, 1.53, 1.86], ["In", -1.62, -1.62, -1.62], ["O", -2.64, -0.18, -2.67], ["O", -2.67, -2.64, -0.18], ["O", -0.18, -2.67, -2.64], ["O", 2.89, 0.21, 2.53], ["O", 2.53, 2.89, 0.21], ["O", 0.21, 2.53, 2.89]], "+4": [["O", 0.12, 0.12, -2.0], ["O", -2.01, 0.12, 0.13], ["O", 0.12, -2.01, 0.13], ["O", 0.08, -0.21, 2.1], ["O", -0.21, 2.11, 0.08], ["O", 2.12, 0.08, -0.21], ["In", -1.56, -1.56, -1.55], ["In", 1.52, 1.84, -1.38], ["In", 1.84, -1.39, 1.51], ["In", -1.39, 1.51, 1.84], ["O", -0.2, -2.67, -2.62], ["O", -2.62, -0.2, -2.67], ["O", -2.68, -2.63, -0.19], ["O", 2.88, 0.19, 2.53], ["O", 0.19, 2.53, 2.89], ["O", 2.53, 2.89, 0.2]], "+3": [["O", 0.14, 0.12, -2.06], ["O", 0.12, -2.07, 0.15], ["O", -2.09, 0.13, 0.15], ["O", -0.24, 2.17, 0.1], ["O", 0.07, -0.23, 2.19], ["O", 2.2, 0.08, -0.23], ["In", -1.54, -1.53, -1.51], ["In", 1.81, -1.37, 1.47], ["In", 1.48, 1.8, -1.37], ["In", -1.4, 1.47, 1.83], ["O", -0.23, -2.69, -2.61], ["O", -2.63, -0.22, -2.68], ["O", -2.7, -2.63, -0.2], ["O", 2.51, 2.88, 0.19], ["O", 2.88, 0.18, 2.53], ["O", 0.17, 2.52, 2.9]], "+2": [["O", -2.14, 0.14, 0.12], ["O", 0.14, 0.12, -2.15], ["O", 0.12, -2.15, 0.14], ["O", -0.27, 2.26, 0.06], ["O", 0.06, -0.27, 2.26], ["O", 2.26, 0.06, -0.27], ["In", -1.5, -1.5, -1.5], ["In", 1.43, 1.78, -1.38], ["In", 1.78, -1.38, 1.43], ["In", -1.38, 1.43, 1.78], ["O", -2.63, -0.24, -2.71], ["O", -2.71, -2.63, -0.24], ["O", -0.24, -2.71, -2.63], ["O", 2.87, 0.16, 2.5], ["O", 2.5, 2.87, 0.16], ["O", 0.16, 2.5, 2.87]]}}}, "notes": {"on all the methods": ["Charges from +6 to 0 were calculated, in a supercell of 80 atoms whose images lie 10.2 Å apart. There, at one mean-value k-point, away from Γ, VASP relaxed 75 defect structures with PBEsol, and then, with r²SCAN, the best at each charge that the defect held. A relaxation stops, often at its first step in the second functional, once it is predicted to gain under 4 meV more in the first or 8 meV in the second (16 after its first step), and that gain is counted. One that runs out of steps may have up to 50 meV left. The size correction (after Kumagai and Oba) uses a static permittivity of 10.5. Of the structures in PBEsol, 48 began from random places, at charges of +5, +4, +3 and +2. Where PBEsol left other forms near the best there, the lowest few were relaxed in r²SCAN too. That stage found no clearly lower state that is counted. Its best at +6 was so far from stable in PBEsol that it was taken no further.", "Only its likeliest places and some random ones were calculated, so a lower one may have been missed.", "A guest that takes a host atom's site, and leaves that atom between the others, can count as this defect too, but the search often misses such forms. The values aren't compared with those of the two as separate defects, which may cost less.", "Only the nearest neighbours are listed, so longer bonds may be left out.", "Every value leaves out spin–orbit coupling, which in r²SCAN hardly changes the host's gap.", "The host was relaxed with its symmetry kept. On a coarser k-mesh that both codes took, VASP's gap with the supercell's PAW files differs from our DFT code's in HSE06 by +0.003 eV (+0.1%), and in DD-RSH-CAM by −0.003 eV (−0.1%).", "DD-RSH-CAM's share of exact exchange comes from the electronic permittivity in r²SCAN, and wasn't made self-consistent. Fitted to the screening in the random-phase approximation on r²SCAN's bands, its inverse range is 1.40 Å⁻¹.", "The search can still miss a lower structure. In 91 settled defects of a random sample, twelve further random starting structures at each charge that they held lowered the least energy at some Fermi level by over 0.1 eV in 11, in r²SCAN's first supercell. The median of those falls was 0.4 eV (17% of the gap), and the largest 1.9 eV. Counting unstable charges too, 27 of 424 states fell by over 0.1 eV. This record's values include no such further random structures.", "To scale any error here, 0.1 eV is 3.8% of this crystal's gap in HSE06. The tests and other runs of ours that the methods' notes cite mostly used earlier builds of the programs."], "on r²SCAN": ["Aligned by the mean electrostatic potential, HSE06's valence-band top lies 0.75 eV below r²SCAN's, and its conduction-band bottom 0.19 eV above r²SCAN's, whose gap is 1.66 eV with the supercell's settings. Unless it is said below, a deep level stays put while those edges move, so its depth changes by that edge's shift.", "With r²SCAN, VASP also relaxed the states that are stable or nearly so in a larger supercell, of 160 atoms whose images lie 14.4 Å apart, and corrected them likewise. That changed their energies by −0.53 eV at +5, −0.36 eV at +4, −0.30 eV at +3 and −0.11 eV at +2. The results include those changes, while the structures and the relaxation that follows a capture are the first cell's. Any other charge takes the change of the nearest one that was repeated. Counting from the valence-band top, the first cell alone gave (+5/+4) at 0.14 eV; (+4/+3) at 0.87 eV; (+3/+2) at 1.33 eV; (+2/+1) shallow, about 0.1 eV from the conduction-band bottom by a hydrogen-like model; (+1/0) shallow, about 0.026 eV from the conduction-band bottom by a hydrogen-like model. A still larger cell might move (+5/+4), (+3/+2) and the formation energy by up to as much again, either way.", "The level (+2/+1) is shallow: no deeper state of its electron was found by a search that began in PBEsol, and a hydrogen-like model with a calculated band mass of 0.21 free-electron masses binds it by roughly 0.1 eV. The level (+1/0) is shallow: no deeper state of its electron was found by a search that began in PBEsol, and a hydrogen-like model with a calculated band mass of 0.21 free-electron masses binds it by roughly 0.026 eV.", "At a charge of +2, it has 6 O at 2.15 to 2.28 Å and 1 In at 2.60 Å. At a charge of +3, with one unpaired electron and 82% of the atoms' spin on one Ru, it has 6 O at 2.07 to 2.21 Å. At a charge of +4, with two unpaired electrons and 76% of the atoms' spin on one Ru, it has 6 O at 2.01 to 2.13 Å. At a charge of +5, with three unpaired electrons and 68% of the atoms' spin on one Ru, it has 6 O at 1.96 to 2.05 Å, and one In atom has moved 0.7 Å away from it.", "The atoms then move, by 1.6 amu^½ Å in mass-weighted distance, and give 0.64 eV to phonons, so the emission peaks at 0.88 eV. Of that relaxation, 0.23 eV is the correction for the cell's size, mostly for the ions' polarisation beyond it. The motion and its forces are only those within the cell. By the forces that set off that motion, the phonons' mean energy is 53 meV, and so the Huang–Rhys factor is 12. That makes the band 0.44 eV wide at half its height in the cold, and 0.49 eV at 300 K. The two states' parabolas cross 0.30 eV up, which is the classical barrier to capture without light. Any error in HSE06's gap passes into these energies. Stiff modes rule the phonons' mean energy, so the Huang–Rhys factor is a lower bound. This isn't the light of a transition within Ru's own d or f shells, which wasn't calculated. The hole is taken from its band's edge, though by this method it first traps itself in this crystal, by 0.34 eV, which would lower the zero-phonon line by as much. In our tests of an earlier version of this method in GaN, emission peaks were 0.15 to 0.9 eV too low, or 4 to 26% of its gap.", "Where Ru has a partly filled d or f shell, its levels are less sure, since r²SCAN misplaces such a shell. No run was made at a negative charge, since the search stops where PBEsol shows no level of the defect's own for more electrons, so such a state isn't ruled out. At a charge of +5 the correction for the cell's size is 5.2 eV. It takes the charge as a point, and hasn't been tested here at so high a charge, so what rests on that state is less sure than usual.", "With the Fermi level less than 0.92 eV above the valence-band top its energy is below zero, so it would form until it had pushed the Fermi level back.", "The size correction reaches 5.2 eV in the first supercell, so the energy at a charge of +5, +4 and +3 is less sure. The level (+5/+4) lies inside r²SCAN's own valence band, and would leave the gap if it moved with that edge to HSE06's. By this method, the last hole at a charge of +5 is bound hardly more deeply, if at all, than one that traps itself in the perfect crystal, which gains 0.34 eV with its self-interaction avoided. So it may belong or pass to the host, and that charge may not be stable. HSE06 often makes so wide a gap too narrow, by a few tenths of an eV or, in the widest, by over 2 eV, so levels may lie further from one edge or both than is given, and one just inside the true gap may be missed. The edges' error also passes into the formation energies of charged states, and of those with a shallow or localised carrier.", "The chemical potentials rest on energies at 0 K in r²SCAN, by our DFT code, of the elements, the host and any competing phases, each relaxed within its symmetry and searched for lower magnetic states in small cells. Those phases were picked from lists of known and predicted crystals by earlier calculations and learned potentials' estimates, so one may have been missed. Unmeasured cells that seem to be only the host with a little of the guest weren't counted."], "on HSE06": ["Our DFT code then relaxed the perfect cell and five of the defect's structures in HSE06, on the same lattice. The perfect cell's atoms hardly moved. The valence-band top and the gap of 2.61 eV are HSE06's by our DFT code for the crystal's own cell, whose atoms were relaxed likewise, but on a k-mesh and with its symmetry kept. That hardly changed the gap.", "At each structure's end our DFT code searched for a lower electronic state, with the net spin free. The atoms were held in that search, so it can miss a state that is lower only once they have moved. For the states that count it found none more than 0.03 eV lower.", "With r²SCAN, VASP also relaxed the states that are stable or nearly so in a larger supercell, of 160 atoms whose images lie 14.4 Å apart, and corrected them likewise. That changed their energies by −0.53 eV at +5, −0.36 eV at +4, −0.30 eV at +3 and −0.11 eV at +2. HSE06 wasn't run in that cell, and its energies at those charges are given the same changes. A still larger cell might move a level by up to as much again, either way. Any other charge takes the change of the nearest one that was repeated.", "As the Fermi level rises through the gap, the defect's charge goes from +5 to +4, then +3, then +2, then +1, then 0. (+5/+4) lies 0.14 eV above the valence-band top and 2.47 eV below the conduction-band bottom. (+4/+3) lies 0.80 eV above the valence-band top and 1.80 eV below the conduction-band bottom. (+3/+2) lies 1.55 eV above the valence-band top and 1.05 eV below the conduction-band bottom. (+2/+1) is shallow: no deeper state of its electron was found, and a hydrogen-like model with a calculated band mass of 0.21 free-electron masses binds it by roughly 0.1 eV. (+1/0) is shallow: no deeper state of its electron was found, and a hydrogen-like model with a calculated band mass of 0.21 free-electron masses binds it by roughly 0.026 eV. No negative state was found to be stable in the gap.", "At a charge of +2, it has 6 O at 2.15 to 2.28 Å and 1 In at 2.58 Å. At a charge of +3, with one unpaired electron and 76% of the atoms' spin on one Ru, it has 6 O at 2.02 to 2.22 Å. At a charge of +4, with two unpaired electrons and 72% of the atoms' spin on one Ru, it has 6 O at 1.91 to 2.16 Å. At a charge of +5, with three unpaired electrons and 65% of the atoms' spin on one Ru, it has 6 O at 1.92 to 2.03 Å, and one In atom has moved 0.7 Å away from it.", "In HSE06 some of the charge is in a band at a charge of +1, so that state is left out.", "The defect's own relaxation in HSE06 gained 0.10 eV at +5, 0.13 eV at +4, 0.05 eV at +3 and 0.02 eV at +2.", "At a charge of +2 the defect can capture a hole from the valence-band top, which frees 1.55 eV. The atoms then move, by 2.1 amu^½ Å in mass-weighted distance, and give 1.01 eV to phonons, so the emission peaks at 0.54 eV. Of that relaxation, 0.35 eV is the correction for the cell's size, mostly for the ions' polarisation beyond it. The motion and its forces are only those within the cell. By the forces that set off that motion, the phonons' mean energy is 55 meV, and so the Huang–Rhys factor is 18. That makes the band 0.56 eV wide at half its height in the cold, and 0.63 eV at 300 K. The two states' parabolas cross 0.07 eV up, which is the classical barrier to capture without light. Any error in HSE06's gap passes into these energies. Stiff modes rule the phonons' mean energy, so the Huang–Rhys factor is a lower bound. This isn't the light of a transition within Ru's own d or f shells, which wasn't calculated. By these energies so much of what the capture frees goes to phonons that it would hardly give light, so its peak and width are only for information. This hybrid's light, as it's calculated here, wasn't checked against measurement.", "Where Ru has a partly filled d or f shell, its levels are less sure, since its starting structures and spins come from semilocal functionals, and a hybrid too can misplace such a shell. No run was made at a negative charge, since the search stops where PBEsol shows no level of the defect's own for more electrons, so such a state isn't ruled out. That near the valence-band top, and at so high a charge, (+5/+4) may not lie in the gap at all, given the error of the correction for the cell's size. At a charge of +5 the correction for the cell's size is 3.9 eV. It takes the charge as a point, and hasn't been tested here at so high a charge, so what rests on that state is less sure than usual.", "These further numbers aren't settled. A state at a charge of +1 isn't counted, since some of the charge is in a band. If it is counted, then by HSE06's own states, at +5, +4, +3, +2 and +1, (+2/+1) lies 0.28 eV inside the conduction band. The energy of so spread an electron depends on the cell. At its one k-point, the perfect crystal's lowest empty level lies 0.93 eV above the conduction-band bottom, and the electron gains up to 0.12 eV by exchange with itself.", "A shallow level's depth isn't the hybrid's own, since the model takes the mass and permittivity that the study in r²SCAN used. In the study in r²SCAN, the last hole at a charge of +5 is bound hardly more deeply, if at all, than one that traps itself in the perfect crystal, which gains 0.34 eV with its self-interaction avoided. So it may belong or pass to the host, and that charge may not be stable. HSE06 often makes so wide a gap too narrow, by a few tenths of an eV or, in the widest, by over 2 eV, so levels may lie further from one edge or both than is given, and one just inside the true gap may be missed."], "on DD-RSH-CAM": ["Our DFT code then relaxed the perfect cell and five of the defect's structures in DD-RSH-CAM, on the same lattice. The perfect cell's atoms moved by up to 0.01 Å, which gained 0.03 eV, and the defect's structures were given the same moves beforehand. The valence-band top and the gap of 3.68 eV are DD-RSH-CAM's by our DFT code for the crystal's own cell, whose atoms were relaxed likewise, but on a k-mesh and with its symmetry kept. That hardly changed the gap. DD-RSH-CAM's share of exact exchange falls from 100% at short range to 23% at long range, which is the inverse of the crystal's electronic permittivity, and is half way between at 0.3 Å.", "At each structure's end our DFT code searched for a lower electronic state, with the net spin free. The atoms were held in that search, so it can miss a state that is lower only once they have moved. For the states that count it found none more than 0.03 eV lower.", "With r²SCAN, VASP also relaxed the states that are stable or nearly so in a larger supercell, of 160 atoms whose images lie 14.4 Å apart, and corrected them likewise. That changed their energies by −0.53 eV at +5, −0.36 eV at +4, −0.30 eV at +3 and −0.11 eV at +2. DD-RSH-CAM wasn't run in that cell, and its energies at those charges are given the same changes. A still larger cell might move a level by up to as much again, either way. Any other charge takes the change of the nearest one that was repeated.", "As the Fermi level rises through the gap, the defect's charge goes from +5 to +4, then +3, then +2, then +1, then 0. (+5/+4) lies 0.88 eV above the valence-band top and 2.80 eV below the conduction-band bottom. (+4/+3) lies 1.58 eV above the valence-band top and 2.09 eV below the conduction-band bottom. (+3/+2) lies 2.31 eV above the valence-band top and 1.37 eV below the conduction-band bottom. (+2/+1) is shallow: no deeper state of its electron was found, and a hydrogen-like model with a calculated band mass of 0.21 free-electron masses binds it by roughly 0.1 eV. (+1/0) is shallow: no deeper state of its electron was found, and a hydrogen-like model with a calculated band mass of 0.21 free-electron masses binds it by roughly 0.026 eV. No negative state was found to be stable in the gap.", "That puts (+5/+4) 2.29 eV, (+4/+3) 1.67 eV and (+3/+2) 1.09 eV below HSE06's conduction-band bottom.", "At a charge of +2, it has 6 O at 2.14 to 2.27 Å and 1 In at 2.60 Å. At a charge of +3, with one unpaired electron and 79% of the atoms' spin on one Ru, it has 6 O at 2.02 to 2.20 Å. At a charge of +4, with two unpaired electrons and 77% of the atoms' spin on one Ru, it has 6 O at 1.91 to 2.12 Å. At a charge of +5, with three unpaired electrons and 71% of the atoms' spin on one Ru, it has 6 O at 1.90 to 2.01 Å, and one In atom has moved 0.7 Å away from it.", "In DD-RSH-CAM some of the charge is in a band at a charge of +1, so that state is left out.", "The defect's own relaxation in DD-RSH-CAM gained 0.31 eV at +5, 0.26 eV at +4, 0.12 eV at +3 and 0.04 eV at +2.", "At a charge of +4 the defect can capture an electron from the conduction-band bottom, which frees 2.09 eV. The atoms then move, by 2.5 amu^½ Å in mass-weighted distance, and give 0.92 eV to phonons, so the emission peaks at 1.17 eV. Of that relaxation, 0.17 eV is the correction for the cell's size, mostly for the ions' polarisation beyond it. The motion and its forces are only those within the cell. By the forces that set off that motion, the phonons' mean energy is 64 meV, and so the Huang–Rhys factor is 14. That makes the band 0.57 eV wide at half its height in the cold, and 0.62 eV at 300 K. The two states' parabolas cross 0.37 eV up, which is the classical barrier to capture without light. Any error in DD-RSH-CAM's gap passes into these energies. Stiff modes rule the phonons' mean energy, so the Huang–Rhys factor is a lower bound. This isn't the light of a transition within Ru's own d or f shells, which wasn't calculated. This hybrid's light, as it's calculated here, wasn't checked against measurement.", "Where Ru has a partly filled d or f shell, its levels are less sure, since its starting structures and spins come from semilocal functionals, and a hybrid too can misplace such a shell. No run was made at a negative charge, since the search stops where PBEsol shows no level of the defect's own for more electrons, so such a state isn't ruled out. At a charge of +5 the correction for the cell's size is 3.9 eV. It takes the charge as a point, and hasn't been tested here at so high a charge, so what rests on that state is less sure than usual.", "These further numbers aren't settled. A state at a charge of +1 isn't counted, since some of the charge is in a band. If it is counted, then by DD-RSH-CAM's own states, at +5, +4, +3, +2 and +1, (+2/+1) lies 0.05 eV inside the conduction band. The energy of so spread an electron depends on the cell. At its one k-point, the perfect crystal's lowest empty level lies 0.96 eV above the conduction-band bottom, and the electron gains up to 0.41 eV by exchange with itself.", "A shallow level's depth isn't the hybrid's own, since the model takes the mass and permittivity that the study in r²SCAN used. In the study in r²SCAN, the last hole at a charge of +5 is bound hardly more deeply, if at all, than one that traps itself in the perfect crystal, which gains 0.34 eV with its self-interaction avoided. So it may belong or pass to the host, and that charge may not be stable. In our tests on oxides of Zn, Cd or main-group metals, DD-RSH-CAM's gap was usually wider than the measured one, in nine of them by 0.7 eV on average. So this gap may be too wide, and levels may lie nearer one edge or both than is given."]}, "run_times": ["HSE06 single point, with a search for lower states, in our DFT code, 2 runs (80 to 81 atoms): 14 to 54 s each on one H100.", "HSE06 relaxation, with a search for lower states, in our DFT code, 2 runs (80 to 81 atoms): 13 to 31 s each on one H200.", "HSE06 band edges of the host in our DFT code (40 atoms): 54 s on 16 vCPUs (AMD EPYC).", "HSE06 relaxation of the host's own cell in our DFT code (40 atoms): 105 s on 8 vCPUs (AMD EPYC).", "HSE06 band edges of the host in our DFT code (40 atoms): 225 s on 8 vCPUs (Intel Xeon).", "HSE06 relaxation, with a search for lower states, in our DFT code, 4 runs (81 atoms): 24 to 46 s each on one H100.", "DD-RSH-CAM single point, with a search for lower states, in our DFT code (80 atoms): 454 s on 8 vCPUs (AMD EPYC).", "DD-RSH-CAM relaxation, with a search for lower states, in our DFT code (80 atoms): 398 s on 8 vCPUs (AMD EPYC).", "DD-RSH-CAM band edges of the host in our DFT code (40 atoms): 102 s on 16 vCPUs (AMD EPYC).", "DD-RSH-CAM relaxation of the host's own cell in our DFT code (40 atoms): 226 s on 8 vCPUs (Intel Xeon).", "DD-RSH-CAM band edges of the host in our DFT code (40 atoms): 318 s on 8 vCPUs (AMD EPYC).", "DD-RSH-CAM relaxation, with a search for lower states, in our DFT code, 3 runs (81 atoms): 39 to 49 s each on one H100.", "DD-RSH-CAM relaxation, with a search for lower states, in our DFT code, 2 runs (81 atoms): 72 to 76 s each on one H200.", "DD-RSH-CAM single point, with a search for lower states, in our DFT code (81 atoms): 104 s on one H100.", "HSE06 single point of a reference in our DFT code (2 atoms): 45 s on 8 vCPUs (AMD EPYC).", "r²SCAN single point, with a search for lower states, in our DFT code, 5 runs (80 to 81 atoms): 42 to 299 s each on 8 vCPUs (AMD EPYC).", "r²SCAN single point of a reference in our DFT code (2 atoms): 10 s on 8 vCPUs (AMD EPYC).", "G₀W₀ of the host in our DFT code (40 atoms): 22 s on 16 vCPUs (AMD EPYC).", "G₀W₀ of a doped supercell in our DFT code (81 atoms): 84 s on 16 vCPUs (AMD EPYC)."]}